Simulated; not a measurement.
{"formula": "SrC2O4·H2O", "space_group": "P-1", "property": "Seebeck coefficient against doping and temperature", "of": {"carriers": "electrons"}, "method": {"name": "Boltzmann equation at a constant relaxation time, on r²SCAN's bands with spin–orbit coupling", "program": "The DFT code and BoltzTraP2 26.3.1", "known_error": "In our only tests with gaps over 1 eV in r²SCAN, on three oxides and TiCoSb, whose gaps reach 2.2 eV, it fell short of all 14 measured coefficients, typically by a third."}, "notes": ["BoltzTraP2 interpolated the bands from 246 k-points that symmetry leaves distinct, and misses further points near the edges by about 2 meV.", "Each mass is that of one parabolic band with as many electrons and the same conductivity or Seebeck coefficient.", "The values without an axis are for grains of all orientations side by side. In so low a symmetry the axes are the conductivity's principal ones, which are found anew at each doping and temperature.", "While one sign of carrier conducts, the coefficient depends on how the relaxation time changes with energy, and not on its length. The second set of values has scattering in proportion to the density of states, which in doped crystals missed measurements by more, nearly always falling short, and sometimes had the wrong sign.", "The highest power factor is sought among the dopings of 10¹⁷ to 10²¹ per cm³ that give the coefficient the carriers' own sign, and leave the Fermi level within 0.5 eV of the gap.", "Doping only moves the Fermi level in the static crystal's bands, which is crude at 10²¹ per cm³. Phonon drag and polarons are left out, and whether the crystal can be so doped or so heated isn't calculated.", "The remaining notes are on the crystal's structure and ground state.", "The gap in r²SCAN is typically 20 to 30% too narrow, by our tests."], "structure": {"cell": {"a": 6.501, "b": 6.518, "c": 6.522, "alpha": 77.93, "beta": 70.53, "gamma": 71.35}, "sites": [["Sr", "2i", 0.192, 0.1885, 0.4804], ["H", "2i", 0.283, 0.3131, 0.9918], ["H", "2i", 0.3262, 0.513, 0.0543], ["C", "2i", 0.0647, 0.0637, 0.0331], ["C", "2i", 0.3954, 0.6032, 0.5032], ["O", "2i", 0.0716, 0.0261, 0.2275], ["O", "2i", 0.1515, 0.1946, 0.8856], ["O", "2i", 0.2151, 0.572, 0.502], ["O", "2i", 0.3538, 0.357, 0.0824], ["O", "2i", 0.425, 0.7826, 0.5094]], "relaxed_in": "r²SCAN", "starting_structure": "a calculated one from the Materials Cloud three-dimensional crystals database, as copied in the data set Massive Atomic Diversity"}, "values": {"net_doping_per_cm3": [1e+18, 1e+19, 1e+20, 1e+21], "seebeck_coefficient_microvolt_per_K": {"300 K": [-684, -486, -290, -112], "600 K": [-747, -549, -350, -152], "900 K": [-773, -574, -376, -174]}, "seebeck_coefficient_with_scattering_by_density_of_states_microvolt_per_K": {"300 K": [-622, -424, -230, -63], "600 K": [-703, -505, -307, -114], "900 K": [-741, -543, -344, -146]}, "seebeck_coefficient_by_axis_microvolt_per_K": {"best conducting": {"300 K": [-691, -493, -298, -120], "600 K": [-753, -554, -356, -157], "900 K": [-776, -578, -379, -177]}, "second": {"300 K": [-676, -478, -282, -102], "600 K": [-737, -538, -340, -140], "900 K": [-764, -565, -367, -165]}, "third": {"300 K": [-664, -465, -268, -89], "600 K": [-742, -543, -346, -155], "900 K": [-776, -577, -379, -181]}}, "conductivity_over_relaxation_time_1e18_per_ohm_m_s": {"300 K": [0.0066, 0.066, 0.64, 5.4], "600 K": [0.0044, 0.043, 0.43, 3.7], "900 K": [0.003, 0.03, 0.3, 2.6]}, "conductivity_over_relaxation_time_by_axis_1e18_per_ohm_m_s": {"best conducting": {"300 K": [0.012, 0.12, 1.1, 10], "600 K": [0.0082, 0.082, 0.81, 7.1], "900 K": [0.0058, 0.058, 0.57, 5.1]}, "second": {"300 K": [0.0065, 0.065, 0.63, 5.0], "600 K": [0.004, 0.04, 0.39, 3.2], "900 K": [0.0026, 0.026, 0.26, 2.2]}, "third": {"300 K": [0.0015, 0.015, 0.15, 1.0], "600 K": [0.00091, 0.009, 0.089, 0.73], "900 K": [0.00063, 0.0063, 0.062, 0.54]}}, "fermi_level_above_the_conduction_band_bottom_eV": {"300 K": [-0.15, -0.08, -0.02, 0.06], "600 K": [-0.35, -0.23, -0.11, 0.02], "900 K": [-0.58, -0.4, -0.22, -0.03]}, "conductivity_mass_in_electron_masses": {"300 K": [4.3, 4.3, 4.4, 5.2], "600 K": [6.5, 6.5, 6.6, 7.7], "900 K": [9.3, 9.3, 9.5, 11]}, "seebeck_mass_in_electron_masses": {"300 K": [4.4, 4.4, 4.4, 4.2], "600 K": [3.6, 3.6, 3.5, 3.1], "900 K": [2.9, 2.9, 2.9, 2.5]}, "highest_power_factor_over_relaxation_time_1e10_W_per_m_K2_s": {"300 K": 7.8, "600 K": 9.1, "900 K": 8.1}, "doping_at_that_power_factor_per_cm3": {"300 K": 5e+20, "600 K": 6e+20, "900 K": 8e+20}, "seebeck_coefficient_at_that_power_factor_microvolt_per_K": {"300 K": -165, "600 K": -195, "900 K": -198}, "gap_of_these_bands_eV": 4.01}, "ground_state": {"method": "r²SCAN", "program": "dft", "energy_above_hull_meV_per_atom": 56, "magnetic_order": "none"}, "notes_on_the_results": {"notes": ["The bands have a gap of 4.01 eV, against a gap of 4.01 eV without spin–orbit coupling.", "Within 0.3 eV of their bottom, the conduction bands have minima at the zone-boundary point k = (0.5, 0, 0.5) (one valley) and at a point near k = (0.28, 0.27, 0.28) (2 valleys, 0.27 eV higher). Here k is in the reciprocal axes of the conventional cell. Valleys with a barrier of under 15 meV between them count as one."]}, "run_times": {"this_property": ["r²SCAN+SOC single point with band energies, 2 runs (20 atoms, 36 k-points): 24 s (bands at 88 k-points) and 73 s (bands at 194 k-points) on 16 vCPUs.", "BoltzTraP2, band interpolation and Boltzmann transport (20 atoms, 9 bands, 246 irreducible k-points): 4 s on 4 vCPUs (Intel Xeon).", "BoltzTraP2, band interpolation and search for valleys (20 atoms, 9 bands, 246 irreducible k-points): 2 s on 4 vCPUs (Intel Xeon).", "Together these used 26 vCPU-minutes."]}}